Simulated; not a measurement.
{"formula": "CaInGa", "space_group": "P-6m2", "property": "optical response and colour of a metal", "method": {"name": "r²SCAN", "program": "dft", "known_error": "In our tests on 21 metals, its reflectance near 633 nm missed the measured one by 4 percentage points in the median, but by 19 to 28 in copper, TiN and AuAl₂, and in an earlier test by 38 in VN."}, "notes": ["The spectrum is that of independent particles, without local fields or spin–orbit coupling. The free electrons' damping isn't calculated, but taken as 0.1 eV. The transitions between bands are smeared by 0.1 eV, and their lifetimes, which would smooth peaks and dips, are left out.", "A reflectance is a flat surface's at normal incidence, and the colour is that of its mirror reflection in daylight. They and ε are means over polarisations. The film is free-standing and has that mean ε, and the sunlight is AM1.5G. The sphere is far smaller than the wavelength, and a value for a range is a mean over photon energy.", "The lowest plasmon is taken as the first energy at which ε₁ rises through zero with an ε₂ under 2, or under 5 if that zero is sharp. The strongest peak of energy loss can lie far higher. Over 8 eV ε₁ often grazes zero, so the plasmon can be many eV wide, and another zero could have counted. Its energy hasn't been tested against measurement."], "values": {"unscreened_plasma_energy_of_free_electrons_eV": 1.85, "least_unscreened_plasma_energy_over_polarisations_eV": 1.3, "polarisation_of_plasmon_and_onset": "across c", "lowest_plasmon_eV": 12.28, "interband_onset_eV": null, "reflectance_percent": {"450 nm": 64, "550 nm": 69, "633 nm": 68, "650 nm": 66}, "permittivity_at_633_nm": {"ε1": 9.5, "ε2": 58}, "interband_ε2": {"0.5 eV": 6.0, "0.75 eV": 5.1, "1 eV": 6.2, "1.25 eV": 19, "1.5 eV": 26, "2 eV": 56, "3 eV": 17, "5 eV": 4.1}, "colour_CIELAB": {"L*": 86, "a*": -1, "b*": 3, "C*": 3}, "sunlight_absorbed_by_an_opaque_piece_percent": 41, "daylight_through_a_10_nm_film_percent": 10, "width_of_hyperbolic_range_eV": 0.0, "absorption_of_a_small_sphere_in_water_um2_per_um3": {"400 to 700 nm": 9.2, "700 to 1350 nm": 1.4}, "mean_interband_ε2_from_800_to_2500_nm": 12}, "structure": {"cell": {"a": 4.684, "c": 7.57}, "sites": [["Ca", "1a", 0, 0, 0], ["Ca", "1b", 0, 0, 0.5], ["In", "2h", "1/3", "2/3", 0.2136], ["Ga", "2i", "2/3", "1/3", 0.3116]], "relaxed_in": "r²SCAN", "starting_structure": "a calculated one from the Open Quantum Materials Database"}, "ground_state": {"method": "r²SCAN", "program": "dft", "energy_above_hull_meV_per_atom": 20, "magnetic_order": "none"}, "notes_on_the_results": {"notes": ["The free electrons' plasma energy is 1.85 eV (2.1 across c and 1.3 along c). The plasmon is given for light polarised across c, where the crystal conducts best. That polarisation's ε₁ first rises through zero at 0.38 eV, but with an ε₂ of 14 that is too damped to count as a plasmon. The lowest zero that is sharp, or has little loss, is the plasmon at 12.28 eV.", "Up to 8 eV, the mean ε₂ of the transitions between bands has a local peak of 58 at 2.0 eV. For light polarised across c, the ε₂ of the transitions between bands is already over 1 at 0.3 eV, the lowest energy that is looked at, so no onset is given. A clear window, in which it stays under 1 just above the plasmon, is looked for only where the plasmon lies under 5 eV.", "At 633 nm, by axis, ε is 26 + 48i across c and −24 + 79i along c. Depending on the polarisation, it reflects 63% across c and 77% along c, a contrast of 14 points.", "The absorption of a small sphere of it in water has no strong, clear peak between 0.5 and 5 eV, but rises to 99 μm² per μm³ by 5 eV. The sphere's plasmon needs ε₁ near −3.5 and a small ε₂.", "From 1.90 eV to 2.14 eV, ε₁ is negative for one polarisation and positive for another, and that is the widest of several such stretches. But to count as hyperbolic it has to be larger in size than ε₂ in both, and no such range is 0.05 eV wide. Within that stretch it comes nearest at 1.99 eV, where ε is 22 + 51i across c and −30 + 68i along c."]}, "run_times": {"this_property": ["r²SCAN single point with independent-particle optics (6 atoms, 486 k-points, 88 bands, k·p interpolation between the k-points): 58 s on 4 vCPUs (AMD EPYC)."]}}